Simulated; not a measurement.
{"formula": "Ir2ZnIn", "space_group": "P4/mmm", "property": "plasma frequency and Fermi velocity", "method": {"name": "r²SCAN", "program": "The DFT code and BoltzTraP2 26.3.1", "known_error": "In our tests on 28 metals, its plasma frequencies missed the measured ones by 13% in the median and were mostly too high, most of all in the magnets Fe and FeSn, at 1.7 and 2.6 times the measured."}, "notes": ["BoltzTraP2 interpolated the bands from 312 irreducible k-points. The sums over the Fermi surface are at 300 K, without spin–orbit coupling. The plasma frequency is Drude's, unscreened. All electrons are taken to have one mean free path λ, which isn't calculated. Correlations that make electrons heavier are left out."], "values": {"plasma_frequency_eV": 6.12, "rms_fermi_velocity_1e5_m_per_s": 9.3, "resistivity_times_mean_free_path_1e-16_ohm_m2": 12.5, "lowest_plasma_frequency_eV": 5.53, "highest_plasma_frequency_eV": 6.4, "resistivity_times_mean_free_path_along_best_axis_1e-16_ohm_m2": 11.4, "resistivity_times_mean_free_path_along_worst_axis_1e-16_ohm_m2": 15.4}, "structure": {"cell": {"a": 3.117, "c": 6.219}, "sites": [["Ir", "2g", 0, 0, 0.2317], ["Zn", "1c", 0.5, 0.5, 0], ["In", "1d", 0.5, 0.5, 0.5]], "relaxed_in": "r²SCAN", "starting_structure": "a calculated one from the Alexandria database"}, "ground_state": {"method": "r²SCAN", "program": "dft", "energy_above_hull_meV_per_atom": 51, "magnetic_order": "none"}, "notes_on_the_results": {"notes": ["The plasma frequency is 6.40 eV in the ab plane and 5.53 along c, with a root mean square of 6.12. On their own k-mesh, these sums have 0.25 states per eV and atom at the Fermi level.", "The resistivity times λ is 11.4 × 10⁻¹⁶ Ω m² in the ab plane and 15.4 along c, with a harmonic mean of 12.5."]}, "run_times": {"this_property": ["r²SCAN single point with band energies, 3 runs (4 atoms, 810 k-points): from 8 s (bands at 312 k-points) to 11 s (bands at 126 k-points) on 4 vCPUs (AMD EPYC), summing to 28 s.", "BoltzTraP2, band interpolation and Boltzmann transport, 2 runs (4 atoms, 5 bands): 11 s (312 irreducible k-points) and 12 s (126 irreducible k-points) on 4 vCPUs (Intel Xeon).", "Together these used 3.4 vCPU-minutes."]}}